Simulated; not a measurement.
{"formula": "BiGaO3", "space_group": "P2_1/c", "property": "effective masses", "method": {"name": "r²SCAN without spin–orbit coupling or phonons, as the bare bands' conductivity masses, averaged over each edge's carriers at 300 K", "program": "The DFT code and BoltzTraP2 26.3.1", "known_error": "Without spin–orbit coupling, masses in compounds of Tl, Pb, Bi, Po or At can be far off, and in our tests on two lead chalcogenides were about four times the measured ones or more."}, "notes": ["A carrier's mass is the harmonic mean over directions.", "The distance to the next band is the least at one k-point, among the states within 0.1 eV of the edge.", "Spin–orbit coupling on its heavy atoms can change the masses markedly.", "Coordinates of k are in the reciprocal axes of the conventional cell.", "The remaining notes are on the crystal's structure and ground state.", "With spin–orbit coupling a gap in r²SCAN is usually too narrow, so it needn't be nearer the real one than the gap without."], "caution": "The crystal's structure or ground state is in some doubt; see the notes after the results.", "structure": {"cell": {"a": 7.29, "b": 5.192, "c": 8.456, "beta": 116.82}, "sites": [["Bi", "4e", 0.2073, 0.2255, 0.1151], ["Ga", "4e", 0.4, 0.7411, 0.485], ["O", "4e", 0.1462, 0.6293, 0.4669], ["O", "4e", 0.3239, 0.0815, 0.3893], ["O", "4e", 0.4812, 0.5512, 0.3365]], "relaxed_in": "r²SCAN", "starting_structure": "a calculated one from the Alexandria database"}, "values": {"electron_mass_mₑ": 1.5, "electron_masses_by_direction_mₑ": {"along a": 0.94, "along b": 1.8, "normal to the ab plane": 2.4}, "electron_density_of_states_mass_mₑ": 1.6, "effective_density_of_conduction_states_at_300_K_per_cm3": 5.3e+19, "conduction_bottom_at": "zone-boundary point k = (0.5, 0, 0)", "distance_to_the_next_conduction_band_eV": 0.55, "hole_mass_mₑ": 2.9, "hole_masses_by_direction_mₑ": {"at 8° from the normal to the bc plane": 1.4, "at 8° from c": 5.4, "along b": 6.8}, "hole_density_of_states_mass_mₑ": 6.2, "effective_density_of_valence_states_at_300_K_per_cm3": 3.9e+20, "valence_top_at": "near k = (0.4, 0, −0.33)", "distance_to_the_next_valence_band_eV": 0.0}, "ground_state": {"method": "r²SCAN", "program": "dft", "energy_above_hull_meV_per_atom": 65, "magnetic_order": "none"}, "notes_on_the_results": {"notes": ["The remaining notes are on the crystal's structure and ground state.", "Another structure of this formula, a measured one (COD 4002370) in space group Pcca, lies 49 meV per atom below the crystal.", "Without spin–orbit coupling, a wide gap in r²SCAN of an oxide of Bi is typically within about 10% of the measured edge of absorption."]}, "run_times": {"this_property": ["r²SCAN single point with band energies, 6 runs (20 atoms, 36 k-points): from 9 s (bands at 55 k-points) to 25 s (bands at 320 k-points) on 16 vCPUs (AMD EPYC), summing to 1.7 min.", "r²SCAN single point with band energies (20 atoms, 36 k-points, bands at 1 k-point): 8 s on 4 vCPUs (AMD EPYC).", "BoltzTraP2, band interpolation and Boltzmann transport (20 atoms, 6 bands, 605 irreducible k-points): 26 s on 4 vCPUs (AMD EPYC).", "Together these used 29 vCPU-minutes."]}}